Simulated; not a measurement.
{"material": "amorphous SiO₂/largely crystalline HfO₂ with an oxide layer of 75% Be and 25% Y", "family": "dipole layers between amorphous silica and largely crystalline hafnia", "design": {"dopant": "Be", "codopant": "Y", "share": 25}, "added_cations_1e14_per_cm2": {"Be": 5.44, "Y": 1.81}, "method": "Learned potentials made this structure. NEP89 quenched the two films, and PET-MAD relaxed them, and then, with every mass set to 25 u, melted the middle of the stack at 5000 K, held it at 3200 K for 4.5 ps, cooled it to 1400 K in 9 ps and then to 100 K, and relaxed it. r²SCAN at 500 eV (PAW, Γ point, dipole correction) then relaxed it for up to 12 steps, towards 0.12 eV/Å. Atoms tagged 0 stayed where the potentials put them, and those tagged 2 moved as one body. The undoped stacks' and crystalline oxides' values were calculated beforehand in the DFT code, with the same PAW files. A threshold shift is the vacuum step of a blank, which is the same stack with a layer of HfO₂, less this stack's.", "check_against_measurements": "This method missed its check: for six elements, differences between mean shifts were 0.32 V off, where 0.25 was allowed and predicting no change gives 0.44. That supports a large change's direction, and not its size. The other quantities are unchecked. No measured shift was compared for Be. Measured with Y alone, in other stacks: −0.14 V for 0.1 nm of its oxide, and −0.22 V for 0.7 nm (Zheng et al., IEEE Transactions on Electron Devices, 2022).", "limits": "There is no silicon channel, gate metal or fixed charge, and the layer was put at the interface by hand. The potentials have no explicit long-range electrostatics. PET-MAD's energies favour large dipoles more than r²SCAN's do, so it probably exaggerates differences between layers. The slab's free faces can set its gap. The melt's height is fixed by an assumed volume for each oxide, which the added thickness mostly repeats.", "note": "This is one small glass. Its step scatters from glass to glass by 0.6 to 1.2 V, depending on the layer, so only the mean of many is a prediction. A state's shares are as the DFT code divides it among the atoms, and another division would give other shares.", "zero_of_the_shifts": "The blank only adds HfO₂ to HfO₂, which should shift nothing, yet its vacuum step lies 0.26 ± 0.05 V from that of the stack with no layer, for an unknown cause. So the zero of these shifts is unsure by about that much, and those from the blank were mostly more negative than the measured ones. This layer's mean shift is negative from the blank and positive from the stack with no layer, so the calculation doesn't show which way it moves a threshold.", "threshold_shift_of_all_cells_V": {"mean": -0.084, "standard_error": 0.073, "cells": 128, "mean_from_the_stack_with_no_layer": 0.18}, "r2SCAN": {"vacuum_step_hafnia_less_silica_eV": -1.719, "slab_gap_eV": 4.055, "highest_filled_state_shares": {"O": 0.94, "Si": 0.01, "Hf": 0.04, "Be": 0.0, "Y": 0.01}, "lowest_empty_state_shares": {"O": 0.4, "Si": 0.0, "Hf": 0.58, "Be": 0.01, "Y": 0.01}, "threshold_shift_V": 0.079, "largest_force_left_eV_per_angstrom": 0.102, "dopants": {"Be": {"effective_coordination_number": 3.13, "oxygen_bond_angstrom": 1.582, "share_of_its_oxygens_on_Si": 0.29, "share_of_its_oxygens_on_Hf": 0.82}, "Y": {"effective_coordination_number": 4.66, "oxygen_bond_angstrom": 2.228, "share_of_its_oxygens_on_Si": 0.33, "share_of_its_oxygens_on_Hf": 0.67}}, "Si_O_Si_bridges": 42, "oxygens_on_one_Si": 12, "O_O_bonds": 0}, "HSE06_on_that_structure": {"vacuum_step_hafnia_less_silica_eV": -1.828, "slab_gap_eV": 5.113}, "structure_from_the_learned_potentials": {"cell_angstrom": [10.5, 10.5, 28.0], "elements": "O O Si O Si O Si O O O O Si O Si O O Si O O O O O O Si O O O O Si O O O Si Si Si O O Si O O Si O Si O O Si Si O O Si O Si Si O Si Si O O O O O O O O O O O Si O O Si Si O O Hf Hf O O O Hf Hf O O O O Hf Hf O Hf O Hf Hf O O O O O O O Hf Hf O O O O O O O O O Hf Hf O O O Hf Hf O O Hf O Hf O O O O Hf O Hf Hf O Hf Hf O O O O O Hf O Hf O O O O Be Be O O Be O Y O O Be O Be O O Be Y", "tags": "00001100111011010101000000110000100001011011001110101111010001100100101011122122111212212221211121221111211112211212122221222111222112221212122111111111111111111", "positions_angstrom": [[2.664, 7.051, 7.49], [5.564, 3.476, 7.962], [6.219, 0.589, 6.992], [2.446, 10.055, 8.902], [6.23, 4.312, 10.638], [6.074, 10.422, 12.849], [6.163, 3.412, 6.461], [1.375, 8.033, 5.458], [8.432, 0.969, 10.425], [7.309, 7.868, 12.958], [8.985, 9.51, 12.029], [8.824, 4.387, 7.279], [3.167, 7.462, 12.487], [2.891, 5.052, 17.059], [7.292, 1.156, 8.104], [0.017, 1.242, 11.921], [5.41, 6.345, 5.968], [3.982, 7.062, 9.867], [6.736, 7.254, 5.659], [10.49, 10.008, 9.952], [0.376, 8.959, 7.709], [8.032, 5.595, 7.959], [9.531, 3.603, 8.52], [0.558, 3.048, 8.542], [3.46, 4.846, 8.54], [6.916, 9.828, 6.257], [6.419, 4.512, 12.209], [6.493, 5.754, 9.862], [0.179, 8.973, 6.111], [4.008, 6.889, 5.274], [3.392, 2.081, 8.562], [5.607, 4.732, 5.644], [0.623, 2.729, 11.644], [7.649, 8.38, 6.449], [3.836, 6.4, 8.418], [9.908, 4.815, 6.139], [5.872, 1.86, 5.995], [9.62, 0.171, 11.101], [5.21, 6.528, 7.566], [1.74, 8.173, 10.281], [3.031, 1.88, 13.274], [7.77, 8.082, 8.06], [3.248, 8.02, 10.963], [8.275, 7.436, 10.37], [9.162, 8.438, 5.812], [3.307, 0.58, 7.94], [7.584, 6.726, 9.064], [1.975, 2.832, 12.538], [4.083, 2.719, 14.207], [0.934, 4.253, 6.033], [10.16, 3.903, 12.145], [4.21, 3.451, 8.826], [7.148, 1.552, 9.698], [5.825, 0.83, 10.35], [1.111, 9.208, 9.162], [5.041, 0.121, 11.586], [0.987, 2.714, 5.412], [4.732, 3.677, 10.352], [1.383, 4.032, 7.563], [1.86, 5.415, 5.4], [4.829, 0.07, 7.688], [1.029, 2.923, 10.071], [7.196, 3.132, 10.04], [2.594, 0.757, 6.485], [7.766, 3.491, 6.48], [4.945, 6.751, 15.059], [0.278, 0.039, 5.604], [2.464, 6.873, 5.87], [4.25, 9.316, 11.058], [0.528, 1.597, 7.793], [8.57, 7.925, 11.899], [1.073, 1.298, 6.263], [2.492, 10.394, 19.244], [10.191, 3.345, 19.081], [5.455, 6.883, 17.127], [2.442, 8.691, 22.306], [0.971, 8.694, 20.912], [2.014, 6.898, 19.346], [8.942, 8.702, 20.705], [2.443, 1.689, 22.305], [9.04, 8.798, 18.482], [1.521, 9.235, 17.351], [10.029, 4.786, 16.944], [1.296, 10.442, 22.726], [4.306, 2.37, 16.825], [2.442, 5.187, 22.303], [10.359, 3.44, 21.19], [2.209, 4.419, 18.426], [7.696, 5.193, 22.29], [3.74, 6.94, 22.675], [5.105, 6.942, 21.2], [3.634, 1.622, 18.665], [3.739, 10.44, 22.68], [9.745, 1.847, 16.927], [1.941, 1.299, 17.321], [7.344, 9.773, 15.015], [8.942, 1.692, 20.708], [6.388, 3.693, 15.35], [0.974, 5.19, 20.907], [5.103, 10.441, 21.202], [8.825, 5.095, 18.459], [9.625, 8.7, 16.452], [5.024, 0.191, 18.863], [4.294, 8.776, 17.07], [3.688, 8.695, 20.719], [8.69, 5.505, 14.45], [7.676, 10.277, 18.584], [4.926, 3.178, 19.124], [7.653, 3.365, 18.639], [6.218, 8.693, 20.906], [5.106, 3.441, 21.199], [0.62, 3.201, 17.272], [10.241, 10.432, 18.958], [6.22, 1.69, 20.913], [2.325, 3.88, 16.028], [10.361, 6.942, 21.188], [3.056, 8.41, 18.766], [8.993, 6.945, 22.658], [6.55, 10.44, 22.724], [7.695, 8.693, 22.291], [8.946, 5.194, 20.704], [2.816, 10.31, 15.899], [1.295, 3.442, 22.726], [8.991, 10.444, 22.668], [3.692, 1.688, 20.719], [4.519, 5.002, 17.157], [2.918, 7.067, 14.453], [1.515, 5.801, 14.156], [7.697, 1.69, 22.295], [10.357, 10.444, 21.192], [3.74, 3.437, 22.675], [6.034, 10.122, 17.203], [8.605, 1.609, 18.49], [6.22, 5.193, 20.905], [6.551, 3.445, 22.72], [1.298, 6.939, 22.721], [4.825, 7.171, 19.008], [8.99, 3.443, 22.661], [10.24, 5.467, 13.36], [3.692, 5.188, 20.719], [6.038, 3.549, 17.37], [0.974, 1.693, 20.91], [6.552, 6.944, 22.719], [7.014, 5.57, 17.535], [9.847, 7.063, 12.347], [3.547, 2.974, 15.637], [0.678, 8.645, 16.193], [7.151, 8.295, 17.097], [4.768, 0.153, 15.586], [8.159, 8.825, 15.88], [6.836, 1.523, 16.927], [6.642, 5.516, 14.026], [9.573, 6.938, 18.968], [2.299, 0.911, 14.37], [1.253, 0.032, 18.298], [3.9, 1.117, 12.164], [6.942, 9.309, 13.556], [2.643, 6.559, 16.594], [1.832, 8.699, 15.028], [2.331, 5.448, 19.644], [6.1, 1.621, 14.677]]}, "structure_after_r2SCAN": {"cell_angstrom": [10.5, 10.5, 28.0], "elements": "O O Si O Si O Si O O O O Si O Si O O Si O O O O O O Si O O O O Si O O O Si Si Si O O Si O O Si O Si O O Si Si O O Si O Si Si O Si Si O O O O O O O O O O O Si O O Si Si O O Hf Hf O O O Hf Hf O O O O Hf Hf O Hf O Hf Hf O O O O O O O Hf Hf O O O O O O O O O Hf Hf O O O Hf Hf O O Hf O Hf O O O O Hf O Hf Hf O Hf Hf O O O O O Hf O Hf O O O O Be Be O O Be O Y O O Be O Be O O Be Y", "tags": "00001100111011010101000000110000100001011011001110101111010001100100101011122122111212212221211121221111211112211212122221222111222112221212122111111111111111111", "positions_angstrom": [[2.664, 7.051, 7.49], [5.564, 3.476, 7.962], [6.219, 0.589, 6.992], [2.446, 10.055, 8.902], [6.254, 4.318, 10.58], [6.05, 10.366, 12.715], [6.163, 3.412, 6.461], [1.375, 8.033, 5.458], [8.437, 0.991, 10.442], [7.325, 7.82, 12.87], [8.985, 9.501, 12.008], [8.824, 4.387, 7.279], [3.209, 7.467, 12.406], [2.889, 4.9, 16.845], [7.292, 1.156, 8.104], [0.017, 1.23, 11.93], [5.41, 6.345, 5.968], [3.998, 7.021, 9.866], [6.736, 7.254, 5.659], [10.5, 10.012, 9.952], [0.376, 8.959, 7.709], [8.032, 5.595, 7.959], [9.531, 3.603, 8.52], [0.558, 3.048, 8.542], [3.46, 4.846, 8.54], [6.916, 9.828, 6.257], [6.503, 4.458, 12.144], [6.488, 5.78, 9.847], [0.179, 8.973, 6.111], [4.008, 6.889, 5.274], [3.392, 2.081, 8.562], [5.607, 4.732, 5.644], [0.603, 2.721, 11.631], [7.649, 8.38, 6.449], [3.836, 6.4, 8.418], [9.908, 4.815, 6.139], [5.872, 1.86, 5.995], [9.624, 0.17, 11.094], [5.21, 6.528, 7.566], [1.743, 8.149, 10.235], [3.034, 1.826, 13.114], [7.77, 8.082, 8.06], [3.257, 8.02, 10.894], [8.338, 7.405, 10.335], [9.162, 8.438, 5.812], [3.307, 0.58, 7.94], [7.594, 6.728, 9.049], [1.974, 2.847, 12.486], [4.137, 2.616, 14.015], [0.934, 4.253, 6.033], [10.108, 3.861, 12.151], [4.21, 3.451, 8.826], [7.173, 1.573, 9.675], [5.833, 0.868, 10.284], [1.111, 9.211, 9.148], [5.029, 0.101, 11.455], [0.987, 2.714, 5.412], [4.751, 3.683, 10.344], [1.383, 4.032, 7.563], [1.86, 5.415, 5.4], [4.829, 0.07, 7.688], [1.018, 2.918, 10.069], [7.226, 3.156, 9.97], [2.594, 0.757, 6.485], [7.766, 3.491, 6.48], [4.952, 6.626, 14.881], [0.278, 0.039, 5.604], [2.464, 6.873, 5.87], [4.283, 9.289, 10.912], [0.528, 1.597, 7.793], [8.614, 7.905, 11.856], [1.073, 1.298, 6.263], [2.483, 10.217, 18.984], [10.197, 3.159, 18.811], [5.441, 6.723, 16.917], [2.402, 8.517, 22.04], [0.932, 8.52, 20.646], [1.971, 6.727, 19.135], [8.903, 8.528, 20.439], [2.404, 1.515, 22.039], [9.055, 8.634, 18.206], [1.472, 9.074, 17.121], [10.035, 4.61, 16.671], [1.257, 10.268, 22.46], [4.305, 2.214, 16.596], [2.403, 5.013, 22.037], [10.32, 3.266, 20.924], [2.197, 4.254, 18.194], [7.657, 5.018, 22.024], [3.701, 6.766, 22.409], [5.066, 6.767, 20.934], [3.631, 1.446, 18.417], [3.7, 10.266, 22.415], [9.727, 1.686, 16.648], [1.918, 1.146, 17.09], [7.31, 9.697, 14.88], [8.903, 1.517, 20.442], [6.445, 3.55, 15.171], [0.935, 5.016, 20.641], [5.064, 10.267, 20.936], [8.828, 4.933, 18.177], [9.609, 8.547, 16.168], [5.028, 0.039, 18.608], [4.286, 8.631, 16.831], [3.649, 8.521, 20.454], [8.709, 5.61, 14.409], [7.684, 10.086, 18.302], [4.901, 3.015, 18.884], [7.667, 3.214, 18.407], [6.178, 8.518, 20.64], [5.067, 3.266, 20.933], [0.617, 3.024, 17.013], [10.234, 10.28, 18.699], [6.181, 1.515, 20.647], [2.332, 3.746, 15.793], [10.322, 6.767, 20.922], [3.002, 8.223, 18.499], [8.954, 6.77, 22.392], [6.51, 10.265, 22.458], [7.656, 8.518, 22.025], [8.906, 5.019, 20.439], [2.815, 10.2, 15.685], [1.256, 3.267, 22.46], [8.952, 10.27, 22.402], [3.653, 1.514, 20.453], [4.516, 4.833, 16.91], [2.94, 6.984, 14.312], [1.555, 5.712, 14.015], [7.658, 1.516, 22.03], [10.318, 10.27, 20.927], [3.701, 3.263, 22.409], [6.039, 9.945, 16.937], [8.585, 1.44, 18.209], [6.181, 5.018, 20.639], [6.511, 3.271, 22.455], [1.259, 6.764, 22.455], [4.777, 6.994, 18.772], [8.951, 3.269, 22.395], [10.242, 5.458, 13.308], [3.652, 5.013, 20.453], [6.04, 3.394, 17.17], [0.934, 1.518, 20.644], [6.512, 6.769, 22.453], [7.011, 5.411, 17.298], [9.91, 7.069, 12.296], [3.577, 2.864, 15.429], [0.656, 8.539, 15.924], [7.139, 8.096, 16.838], [4.755, 0.028, 15.358], [8.137, 8.652, 15.64], [6.832, 1.378, 16.74], [6.673, 5.419, 13.958], [9.559, 6.768, 18.701], [2.304, 0.835, 14.188], [1.244, -0.129, 18.052], [3.827, 1.056, 11.961], [6.915, 9.247, 13.418], [2.672, 6.441, 16.455], [1.827, 8.606, 14.802], [2.292, 5.277, 19.404], [6.151, 1.506, 14.493]]}, "run_times": ["melt and quench of 2 cells with the learned potential PET-MAD, 64 runs (161 atoms): 2,073 to 7,025 s each on 4 vCPUs (AMD EPYC, Intel Xeon).", "r²SCAN relaxation, 128 runs (161 atoms): 112 to 794 s each on 16 vCPUs (AMD EPYC, Intel Xeon).", "HSE06 single point, 4 runs (161 atoms): 350 to 705 s each on 16 vCPUs (AMD EPYC, Intel Xeon)."]}